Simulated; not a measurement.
{"material": "Ti₂Pd₃ on Ga₂AsSb(001)", "family": "metallic compounds on III–V and II–VI semiconductors", "design": {"semiconductor": "Ga2AsSb", "face": "(001)", "contact": "Ti2Pd3"}, "name": "Ti₂Pd₃ on Ga₂AsSb(001)", "semiconductor": "Ga2AsSb", "semiconductor_face": "(001)", "contact": "Ti2Pd3", "contact_structure": "relaxed from COD 1522188", "contact_space_group": "Cmcm", "spin": "none, so any magnetic order is left out", "terminating_element": null, "segregated_element": null, "method": "Periodic cells of alternating semiconductor and contact, each with two interfaces and its own orientation of the contact, which takes the strain. The learned potential PET-MAD chose each cell's endings and arrangement. Our DFT code then relaxed all but the semiconductor's middle in r²SCAN (PAW, 480 eV). A barrier joins r²SCAN's Fermi level to the bulk's HSE06 band edges through the electrostatic potential in that middle, with spin–orbit coupling in the valence edge. It and the interface energy are means of the cell's two interfaces. The interface energy is against the bulk semiconductor and the strained contact, whose strain energy is the learned potential's, at the chemical potentials given, which are in the middle of any range that is left free, and against the pure element for any added atoms. That with no reservoir has each cell at the potentials that favour it least, of those that the two crystals allow with the difference between the two mixed elements held as given. A relaxation has settled once its forces are under 0.12 eV/Å and the next step promises under 0.03 eV, or once they are under 0.35 eV/Å and two steps have gained under 0.03 eV.", "check_against_measurements": {"summary": "This method failed its comparison with measurements on such contacts. Against 47 published barriers of cleanly laid contacts on III–V crystals, nearly all pure metals and two on an antimony-covered face, it was 0.30 eV off (root mean square), and 0.19 eV too low on average. The difference between two contacts on one crystal was 0.22 eV off, which is worse than the 0.17 eV of predicting none, though the difference between two semiconductors under one metal did beat that. These compounds, the ordered alloys and interface energies are unchecked. So these values are this method's, and aren't known to be a real contact's.", "properties": {}}, "notes": ["arsenic's chemical potential is against its layers as r²SCAN relaxed them, which lie much further apart than in grey arsenic", "every interface is clean and at 0 K; the search lets the outer 3 to 4 Å of each crystal mix, which for a reactive metal can take up most or all of the contact, as that may be only 11 Å thick", "the search is short and can miss the lowest arrangement, and the barriers have no image lowering or band bending", "the k-mesh is shifted to leave out the zone's centre, so states at a band's very edge aren't sampled; a negative barrier means that the Fermi level lies in the band, and its size is rough", "VASP supplied the band edges' small steps from the k-mesh to the true extrema, and the spin–orbit shift", "the two mixed elements' chemical potentials differ as the energies of formation of GaAs and GaSb do, or as nearly as the contact allows", "Ga₂AsSb is an ordered crystal, which stands for the alloy with equal parts", "a parent compound's calculated gap is 0.2 to 0.4 eV too narrow, so this crystal's is probably narrower than the real alloy's"], "caution": "Some of these results are doubtful; see the notes after them.", "electron_barrier_eV": 0.18, "hole_barrier_eV": 0.24, "hse06_band_gap_eV": 0.41, "interface_energy_J_per_m2": 0.35, "interface_energy_with_no_reservoir_J_per_m2": 0.68, "values_are": "means over the cells", "cells_without_a_result": 0, "barrier_standard_error_eV": 0.17, "barrier_standard_error_is": "from the difference between a cell's two interfaces", "chemical_potentials_against_the_elements_eV": {"Ga": -0.2, "As": -0.63, "Sb": -0.2, "Ti": -0.79, "Pd": -0.52}, "cells": [{"contact_face": "(100)", "contact_strains_percent": [1.6, -0.5], "area_angstrom2": 87.2, "formula": "As18Ga38Pd56Sb19Ti33", "electron_barrier_eV": 0.18, "hole_barrier_eV": 0.24, "interface_energy_J_per_m2": 0.35, "rough_electron_barriers_at_the_semiconductors_upper_and_lower_faces_from_the_field_in_its_middle_eV": [0.0, 0.35], "depth_of_the_deepest_atom_whose_bonding_differs_from_the_bulks_angstrom": 4.3, "k_mesh": [4, 4, 1], "largest_force_eV_per_angstrom": 0.073, "relaxation_settled": true, "thickest_mixed_layer_angstrom": 1.8, "contact_atoms": 89, "contact_atoms_over_3.6_angstrom_from_the_semiconductors": 55, "structure_from_the_learned_potential": {"lattice_angstrom": [[4.176, 8.351, 0.0], [-8.351, 4.176, 0.0], [1.862, 0.605, 37.533]], "species": ["Pd", "Pd", "Pd", "Pd", "Pd", "Pd", "Pd", "Pd", "Ti", "Ti", "Ti", "Ti", "Ti", "Ti", "Ti", "Ti", "Pd", "Pd", "Pd", "Pd", "Pd", "Pd", "Pd", "Pd", "Pd", "Ga", "Sb", "Ga", "Sb", "Ga", "Sb", "Sb", "Ga", "Ga", "Ga", "Ga", "Ga", "As", "As", "As", "As", "As", "Ga", "Ga", "Ga", "Ga", "Ga", "Sb", "Sb", "Sb", "Sb", "Sb", "Ga", "Ga", "Ga", "Ga", "Ga", "As", "As", "As", "As", "As", "Ga", "Ga", "Ga", "Ga", "Ga", "Sb", "Sb", "Sb", "Sb", "Sb", "Ga", "Ga", "Ga", "Ga", "Ga", "As", "As", "As", "As", "As", "Ga", "Ga", "Ga", "Ga", "Ga", "Sb", "Sb", "Sb", "Sb", "Sb", "Ga", "Ga", "Ga", "Ti", "Ga", "Ga", "Pd", "As", "Pd", "Pd", "Pd", "Pd", "Pd", "Pd", "As", "As", "Ti", "Ti", "Ti", "Ti", "Ti", "Ti", "Ti", "Ti", "Pd", "Pd", "Pd", "Pd", "Pd", "Pd", "Pd", "Pd", "Pd", "Pd", "Pd", "Pd", "Pd", "Pd", "Pd", "Pd", "Ti", "Ti", "Ti", "Ti", "Ti", "Ti", "Ti", "Ti", "Pd", "Pd", "Pd", "Pd", "Pd", "Pd", "Pd", "Pd", "Ti", "Ti", "Ti", "Ti", "Ti", "Ti", "Ti", "Ti", "Pd", "Pd", "Pd", "Pd", "Pd", "Pd", "Pd", "Pd"], "cartesian_positions_angstrom": [[-7.797, 4.114, -15.156], [-4.637, 5.123, -15.125], [-5.849, 8.424, -15.12], [-0.48, 3.092, -15.128], [-2.4, 9.404, -15.103], [-1.687, 6.254, -15.089], [-3.758, 2.09, -15.089], [1.724, 7.168, -15.066], [-3.712, 7.376, -13.96], [-1.55, 0.984, -13.964], [-6.798, 6.25, -13.912], [0.446, 5.218, -13.862], [-0.426, 8.222, -13.844], [-2.61, 4.116, -13.845], [-4.553, 10.361, -13.796], [-5.697, 3.137, -13.679], [-7.941, 4.328, -12.464], [-4.702, 5.566, -12.428], [-2.473, 9.173, -12.365], [-5.985, 8.256, -12.354], [-0.489, 2.978, -12.349], [-3.388, 1.82, -12.354], [-1.828, 6.225, -12.287], [1.93, 7.167, -12.22], [-5.738, 3.254, -11.113], [0.352, 5.223, -11.052], [-0.353, 8.141, -10.89], [-3.785, 7.41, -10.938], [-3.048, 4.072, -10.917], [-1.416, 1.026, -10.85], [-6.769, 6.129, -10.712], [-4.196, 10.538, -10.644], [-0.191, 0.137, -8.762], [0.081, 4.33, -8.745], [-4.14, 8.326, -8.692], [-4.129, 3.302, -8.514], [-0.05, 9.131, -8.4], [-6.308, 4.173, -7.434], [2.124, 4.173, -7.329], [2.022, 8.337, -7.234], [-2.022, 4.117, -7.317], [-2.13, 8.419, -7.243], [-2.131, 10.515, -5.911], [-6.256, 6.228, -5.955], [2.083, 6.247, -5.899], [-2.054, 2.074, -5.878], [-2.084, 6.252, -5.932], [-4.176, 2.088, -4.326], [-4.176, 6.264, -4.326], [-4.176, 10.439, -4.326], [0.0, 2.088, -4.326], [0.0, 6.264, -4.326], [-4.176, 4.176, -2.748], [-4.176, 8.351, -2.748], [0.0, 0.0, -2.748], [0.0, 4.176, -2.748], [0.0, 8.351, -2.748], [-6.264, 4.176, -1.374], [2.088, 4.176, -1.374], [2.088, 8.351, -1.374], [-2.088, 4.176, -1.374], [-2.088, 8.351, -1.374], [-2.088, 10.439, 0.0], [-6.264, 6.264, 0.0], [2.088, 6.264, 0.0], [-2.088, 2.088, 0.0], [-2.088, 6.264, 0.0], [-4.176, 2.088, 1.579], [-4.176, 6.264, 1.579], [-4.176, 10.439, 1.579], [0.0, 2.088, 1.579], [0.0, 6.264, 1.579], [-4.176, 4.176, 3.158], [-4.176, 8.351, 3.158], [0.0, 0.0, 3.158], [0.0, 4.176, 3.158], [0.0, 8.351, 3.158], [-6.264, 4.176, 4.531], [2.088, 4.176, 4.531], [2.088, 8.351, 4.531], [-2.088, 4.176, 4.531], [-2.088, 8.351, 4.531], [-1.995, 10.429, 5.843], [-6.272, 6.236, 5.953], [2.089, 6.261, 5.869], [-2.02, 2.124, 5.896], [-2.167, 6.273, 5.951], [-4.093, 10.344, 7.471], [-4.23, 5.979, 7.612], [0.049, 10.437, 7.467], [-0.016, 2.447, 7.588], [0.02, 6.304, 7.528], [3.315, 8.644, 8.714], [-4.818, 8.072, 9.04], [0.67, 8.51, 9.146], [2.248, 6.325, 9.369], [-3.933, 3.846, 9.463], [-0.49, 4.469, 9.542], [-2.954, 11.528, 9.731], [-2.154, 7.99, 9.929], [-0.629, 9.919, 10.903], [-2.502, 5.591, 10.84], [-1.978, 2.75, 10.899], [1.599, 4.043, 10.896], [0.148, 6.741, 11.024], [-4.062, 9.214, 11.102], [-5.893, 4.907, 11.104], [3.451, 7.771, 11.257], [1.327, 8.867, 12.349], [0.249, 1.658, 12.346], [-4.799, 6.933, 12.362], [-3.876, 3.748, 12.385], [-0.689, 4.63, 12.436], [-1.881, 7.944, 12.5], [-2.674, 11.019, 12.508], [2.235, 5.86, 12.595], [-2.732, 5.762, 13.658], [-1.898, 2.597, 13.682], [1.486, 3.601, 13.682], [-0.58, 9.918, 13.721], [-6.045, 4.869, 13.731], [0.112, 6.888, 13.77], [-3.981, 9.059, 13.801], [3.607, 7.834, 13.833], [1.469, 8.799, 15.279], [-2.628, 10.989, 15.285], [-0.641, 4.636, 15.238], [-4.758, 6.815, 15.256], [2.233, 5.855, 15.304], [-1.92, 7.975, 15.306], [0.204, 1.697, 15.26], [-3.953, 3.78, 15.234], [0.185, 6.86, 16.536], [-3.96, 9.011, 16.537], [-1.867, 2.665, 16.486], [-6.008, 4.817, 16.484], [3.553, 7.833, 16.528], [-0.61, 9.929, 16.514], [1.436, 3.658, 16.5], [-2.732, 5.759, 16.481], [2.166, 5.871, 18.082], [-1.984, 7.996, 18.076], [0.117, 1.699, 18.054], [-4.029, 3.83, 18.03], [1.568, 8.794, 18.075], [-2.574, 10.934, 18.07], [-0.567, 4.61, 18.05], [-4.708, 6.746, 18.048], [0.208, 6.874, 19.624], [-3.957, 8.989, 19.607], [-1.841, 2.662, 19.617], [-6.007, 4.785, 19.603], [3.55, 7.807, 19.622], [-0.61, 9.922, 19.612], [1.414, 3.665, 19.611], [-2.743, 5.784, 19.605], [2.259, 5.86, 20.865], [-1.888, 7.975, 20.869], [0.225, 1.631, 20.862], [-3.908, 3.762, 20.793], [1.505, 8.818, 20.886], [-2.67, 10.933, 20.857], [-0.674, 4.689, 20.845], [-4.825, 6.826, 20.845]]}, "structure_relaxed_in_r2scan": {"lattice_angstrom": [[4.176, 8.351, 0.0], [-8.351, 4.176, 0.0], [1.874, 0.621, 37.493]], "species": ["Pd", "Pd", "Pd", "Pd", "Pd", "Pd", "Pd", "Pd", "Ti", "Ti", "Ti", "Ti", "Ti", "Ti", "Ti", "Ti", "Pd", "Pd", "Pd", "Pd", "Pd", "Pd", "Pd", "Pd", "Pd", "Ga", "Sb", "Ga", "Sb", "Ga", "Sb", "Sb", "Ga", "Ga", "Ga", "Ga", "Ga", "As", "As", "As", "As", "As", "Ga", "Ga", "Ga", "Ga", "Ga", "Sb", "Sb", "Sb", "Sb", "Sb", "Ga", "Ga", "Ga", "Ga", "Ga", "As", "As", "As", "As", "As", "Ga", "Ga", "Ga", "Ga", "Ga", "Sb", "Sb", "Sb", "Sb", "Sb", "Ga", "Ga", "Ga", "Ga", "Ga", "As", "As", "As", "As", "As", "Ga", "Ga", "Ga", "Ga", "Ga", "Sb", "Sb", "Sb", "Sb", "Sb", "Ga", "Ga", "Ga", "Ti", "Ga", "Ga", "Pd", "As", "Pd", "Pd", "Pd", "Pd", "Pd", "Pd", "As", "As", "Ti", "Ti", "Ti", "Ti", "Ti", "Ti", "Ti", "Ti", "Pd", "Pd", "Pd", "Pd", "Pd", "Pd", "Pd", "Pd", "Pd", "Pd", "Pd", "Pd", "Pd", "Pd", "Pd", "Pd", "Ti", "Ti", "Ti", "Ti", "Ti", "Ti", "Ti", "Ti", "Pd", "Pd", "Pd", "Pd", "Pd", "Pd", "Pd", "Pd", "Ti", "Ti", "Ti", "Ti", "Ti", "Ti", "Ti", "Ti", "Pd", "Pd", "Pd", "Pd", "Pd", "Pd", "Pd", "Pd"], "cartesian_positions_angstrom": [[-7.697, 4.181, -15.135], [-4.751, 5.136, -15.103], [-5.795, 8.452, -15.085], [-0.548, 3.116, -15.105], [-2.462, 9.35, -15.087], [-1.675, 6.182, -15.06], [-3.71, 1.978, -15.091], [1.669, 7.19, -15.057], [-3.729, 7.302, -13.917], [-1.488, 0.96, -13.93], [-6.818, 6.348, -13.841], [0.467, 5.197, -13.839], [-0.464, 8.184, -13.828], [-2.699, 4.093, -13.854], [-4.547, 10.434, -13.815], [-5.673, 3.052, -13.678], [-7.792, 4.297, -12.424], [-4.778, 5.446, -12.376], [-2.63, 9.093, -12.35], [-5.711, 8.523, -12.299], [-0.677, 3.058, -12.328], [-3.357, 1.759, -12.36], [-1.83, 6.166, -12.238], [1.848, 7.27, -12.228], [-5.643, 2.963, -11.114], [0.42, 5.25, -11.059], [-0.456, 8.216, -10.909], [-3.816, 7.265, -10.877], [-3.012, 4.011, -10.922], [-1.344, 0.998, -10.867], [-6.85, 6.387, -10.777], [-4.272, 10.506, -10.684], [-0.218, 0.127, -8.77], [0.125, 4.407, -8.754], [-4.134, 8.286, -8.68], [-4.124, 3.308, -8.504], [-0.066, 9.104, -8.391], [-6.324, 4.17, -7.452], [2.134, 4.175, -7.292], [2.023, 8.339, -7.214], [-2.009, 4.132, -7.322], [-2.129, 8.409, -7.214], [-2.125, 10.52, -5.908], [-6.26, 6.218, -5.954], [2.084, 6.237, -5.886], [-2.054, 2.094, -5.877], [-2.084, 6.24, -5.924], [-4.176, 2.088, -4.326], [-4.176, 6.264, -4.326], [-4.176, 10.439, -4.326], [0.0, 2.088, -4.326], [0.0, 6.264, -4.326], [-4.176, 4.176, -2.748], [-4.176, 8.351, -2.748], [0.0, 0.0, -2.748], [0.0, 4.176, -2.748], [0.0, 8.351, -2.748], [-6.264, 4.176, -1.374], [2.088, 4.176, -1.374], [2.088, 8.351, -1.374], [-2.088, 4.176, -1.374], [-2.088, 8.351, -1.374], [-2.088, 10.439, 0.0], [-6.264, 6.264, 0.0], [2.088, 6.264, 0.0], [-2.088, 2.088, 0.0], [-2.088, 6.264, 0.0], [-4.176, 2.088, 1.579], [-4.176, 6.264, 1.579], [-4.176, 10.439, 1.579], [0.0, 2.088, 1.579], [0.0, 6.264, 1.579], [-4.176, 4.176, 3.158], [-4.176, 8.351, 3.158], [0.0, 0.0, 3.158], [0.0, 4.176, 3.158], [0.0, 8.351, 3.158], [-6.264, 4.176, 4.531], [2.088, 4.176, 4.531], [2.088, 8.351, 4.531], [-2.088, 4.176, 4.531], [-2.088, 8.351, 4.531], [-2.025, 10.426, 5.848], [-6.264, 6.232, 5.97], [2.042, 6.253, 5.881], [-2.061, 2.127, 5.894], [-2.153, 6.275, 5.948], [-4.132, 10.27, 7.466], [-4.202, 5.989, 7.619], [0.016, 10.442, 7.472], [-0.043, 2.422, 7.583], [-0.003, 6.269, 7.531], [3.328, 8.591, 8.664], [-4.884, 8.049, 9.028], [0.656, 8.458, 9.049], [2.331, 6.345, 9.472], [-3.878, 3.873, 9.456], [-0.398, 4.451, 9.542], [-3.004, 11.413, 9.765], [-2.071, 7.99, 9.93], [-0.564, 9.934, 10.87], [-2.472, 5.607, 10.824], [-1.986, 2.791, 10.889], [1.67, 3.899, 10.909], [0.165, 6.775, 11.024], [-4.042, 9.134, 11.101], [-5.875, 4.935, 11.054], [3.441, 7.88, 11.245], [1.335, 8.897, 12.37], [0.274, 1.661, 12.351], [-4.77, 6.902, 12.431], [-3.863, 3.764, 12.372], [-0.67, 4.648, 12.411], [-1.852, 7.951, 12.48], [-2.698, 11.018, 12.481], [2.27, 5.842, 12.54], [-2.7, 5.768, 13.664], [-1.858, 2.625, 13.668], [1.469, 3.632, 13.668], [-0.617, 9.966, 13.687], [-6.003, 4.851, 13.722], [0.152, 6.863, 13.758], [-3.936, 9.064, 13.79], [3.578, 7.852, 13.818], [1.42, 8.829, 15.277], [-2.657, 11.029, 15.299], [-0.657, 4.634, 15.252], [-4.774, 6.844, 15.262], [2.27, 5.83, 15.3], [-1.869, 7.975, 15.31], [0.25, 1.684, 15.266], [-3.902, 3.781, 15.245], [0.208, 6.845, 16.534], [-3.919, 9.022, 16.539], [-1.841, 2.644, 16.488], [-5.968, 4.83, 16.496], [3.52, 7.848, 16.517], [-0.627, 9.957, 16.511], [1.424, 3.674, 16.519], [-2.732, 5.791, 16.497], [2.181, 5.854, 18.065], [-1.941, 8.03, 18.066], [0.151, 1.662, 18.041], [-3.961, 3.853, 18.016], [1.523, 8.77, 18.054], [-2.57, 10.998, 18.065], [-0.626, 4.576, 18.032], [-4.71, 6.822, 18.04], [0.212, 6.826, 19.594], [-3.904, 9.025, 19.589], [-1.813, 2.612, 19.584], [-5.932, 4.815, 19.583], [3.533, 7.832, 19.584], [-0.635, 9.94, 19.587], [1.372, 3.686, 19.59], [-2.789, 5.808, 19.589], [2.307, 5.841, 20.826], [-1.852, 7.948, 20.848], [0.306, 1.597, 20.828], [-3.84, 3.702, 20.76], [1.433, 8.784, 20.834], [-2.678, 11.037, 20.832], [-0.77, 4.69, 20.812], [-4.87, 6.945, 20.815]]}}], "notes_on_the_results": {"notes": ["at electron barriers under 0.19 eV the Fermi level is inside r²SCAN's own conduction band, whose electrons may hold the barrier up", "in its cell the two crystals have mixed, so the interface isn't abrupt: the barrier there is that of the mixed layer found, and not of the contact's own crystal and face, and the interface energy includes the heat of that reaction, as far as this thin cell and short search let it go", "the search could add or remove atoms at the chemical potentials given, as if from a reservoir, and the interface energy includes what that gained; had the two crystals been their only source, with pure elements left over or the alloy's proportions shifted, the same cells would give 0.68 J/m², or less if those elements reacted in turn", "along (001) this ordered alloy is a stack of pure planes, and the search tried only three of each face's four endings, so which parent compound's layer meets the contact, and a surplus of up to a plane, may come from that limit or from only a slight preference"]}, "run_times": ["structure search with the learned potential PET-MAD, 2 runs (131 to 164 atoms): 595 to 677 s each on 16 vCPUs (AMD EPYC, Intel Xeon).", "r²SCAN relaxation in our DFT code (164 atoms): 482 s on 16 vCPUs (Intel Xeon).", "r²SCAN single point in our DFT code (164 atoms): 1,408 s on 60 vCPUs (Intel Xeon)."]}